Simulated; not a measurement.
{"formula": "FeCoSn4", "space_group": "I422", "property": "surface energy and work function", "of": {"face": "(1 1 0)", "terminations": ["2 Sn, with Sn at 1.50 Å and FeCo at 2.34 Å beneath it as cut", "Sn, with FeCo at 0.83 Å beneath it as cut"]}, "method": {"name": "r²SCAN on a slab", "program": "dft", "known_error": "In our r²SCAN tests on four faces of Fe and Ni, work functions were 0.25 to 1.0 eV too low, and Fe's mean surface energy matched measurement; other magnets' are untested."}, "notes": ["The slab was started in the crystal's magnetic order, and no other was tried at the face.", "The surface stress is rough: in our test on one face of a metal, it went from 0.8 to 1.9 N/m with the mesh and the thickness.", "The moments are sizes, for each element's outermost atoms, however deep those lie. Each is within a sphere whose radius is about 0.4 of its atom's shortest bond, so a change in that bond at the face changes the value by that alone.", "The cut breaks 36.5 Sn–Sn (3.00 to 3.47 Å), 8.1 Co–Sn (2.81 Å) and 8.1 Fe–Sn (2.81 Å) bonds per nm², for the two new faces together.", "The slab's two sides differ, so its energy and stress are their means, and any pair of numbers is in the order of the terminations.", "The slab is bare and stoichiometric. A learned potential (PET-OMat) chose its cut and starting positions, from which r²SCAN relaxed it, with its middle held. A reconstruction may have been missed, and no other thickness was tried.", "The values leave out spin–orbit coupling.", "The remaining notes are on the crystal's structure and ground state.", "r²SCAN puts the magnetic metals Cr, Fe and Co too low in energy beside many of their compounds, so one that has been made can seem unstable, most of all where that element is among its competing phases. r²SCAN puts grey tin, the reference for Sn, about 0.1 eV per atom too far below white tin, the metal (against the real difference in Mehl et al., arXiv:2010.07168). So a metal's formation energy can be about 0.1 eV too high for each Sn atom, as our fit to measured intermetallics also finds, with a wide scatter. That changes its energy above the hull only where elemental Sn is a competing phase.", "r²SCAN can give a metal moments that are too large, or that the real one lacks, and can choose the wrong order."], "caution": "The crystal's structure or ground state is in some doubt; see the notes after the results.", "values": {"mean_surface_energy_J_per_m2": 0.65, "work_function_eV": [4.34, 4.41], "mean_tensile_surface_stress_averaged_over_directions_N_per_m": 1.7, "outer_atoms_move_out_from_slab_middle_A": [{"Sn": 0.01}, {"Sn": 0.12}], "moment_within_spheres_of_topmost_atoms_μB": [{"Fe": 2.63, "Co": 1.4}, {"Fe": 2.86, "Co": 1.6}], "their_moment_within_spheres_in_the_crystal_μB": [{"Fe": 2.53, "Co": 1.33}, {"Fe": 2.53, "Co": 1.33}]}, "structure": {"cell": {"a": 6.556, "c": 5.312}, "sites": [["Fe", "2a", 0, 0, 0], ["Co", "2b", 0, 0, 0.5], ["Sn", "8j", 0.3375, 0.8375, 0.25]], "relaxed_in": "r²SCAN", "starting_structure": "a calculated one from the Materials Project", "slab": {"atoms": 24, "thickness_A": 18.5, "surface_cell": {"a": 5.35, "b": 5.35, "gamma": 59.6}}}, "ground_state": {"method": "r²SCAN", "program": "dft", "energy_above_hull_meV_per_atom": 213, "magnetic_order": "antiferromagnetic"}, "notes_on_the_results": {"notes": ["Another cut of this face gives 0.59 J/m², as the mean of its two sides.", "Another cut of this face gives 0.66 J/m².", "The remaining notes are on the crystal's structure and ground state.", "In its magnetic order, a distortion shifts atoms by up to 0.02 Å, which is averaged out in the structure that is given."]}, "run_times": {"this_property": ["The learned potential PET-OMat, first guess at the structure, which DFT may not use (24 atoms): 8 s on 4 vCPUs (AMD EPYC).", "The learned potential PET-OMat, screening and relaxations of candidate slabs, 3 runs (at most 96 atoms): from 59 s (1 face) to 2.8 min (8 faces) on 16 vCPUs (AMD EPYC), summing to 4.9 min.", "r²SCAN relaxation in a fixed cell, 6 runs (spin-polarised, cell with vacuum): from 2.7 min (24 atoms, 49 k-points, 5 steps) to 15 min (48 atoms, 28 k-points, 15 steps) on 16 vCPUs (AMD EPYC), summing to 58 min.", "r²SCAN single point, 8 runs (spin-polarised): from 3.1 min (24 atoms, 121 k-points, cell with vacuum) to 13 min (72 atoms, 33 k-points, cell with vacuum) on 16 vCPUs, summing to 57 min.", "r²SCAN single point (24 atoms, 484 k-points, spin-polarised): 10 min on 4 vCPUs (Intel Xeon Platinum 8259CL).", "r²SCAN single point, 2 runs (spin-polarised): 16 s (48 atoms, 264 k-points) and 27 s (24 atoms, 660 k-points) on one H100 GPU.", "Together these used 33 vCPU-hours and 43 s of an H100.", "These runs were for 6 cuts of its faces together."]}}